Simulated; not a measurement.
{"formula": "C15H10KNO5", "space_group": "P2_1", "property": "electric field gradients and quadrupole couplings", "method": {"name": "r²SCAN+rVV10", "program": "dft", "known_error": "In our tests on 74 crystals, 83 quadrupole couplings of various elements lay typically 10% from the measured ones, and within 25% four times in five, though small ones can be far off."}, "notes": ["The gradients are for atoms at rest. Vzz is the tensor's principal value of largest size. A coupling is the size of eQVzz/h, for the isotope's tabulated quadrupole moment Q (Stone, IAEA, INDC(NDS)-0833, 2021). A site's number counts its element's sites in the structure's order.", "Our tests had no ²H, and no ¹⁴N in a molecule. Where water or a CH₃, NH₃ or NH₄ group turns, a measured coupling is an average, and can be far smaller.", "The remaining notes are on the crystal's structure and ground state.", "The gap in r²SCAN+rVV10 is typically 20 to 30% too narrow, by our tests."], "caution": "Some of these results are doubtful; see the notes after them.", "structure": {"cell": {"a": 8.67, "b": 6.501, "c": 11.092, "beta": 99.76}, "sites": [["K", "2a", 0.0807, -0.006, 0.1136], ["C", "2a", 0.0626, 0.4872, 0.3282], ["C", "2a", 0.0664, 0.4833, 0.455], ["C", "2a", 0.2001, 0.484, 0.2814], ["C", "2a", 0.2078, 0.4695, 0.6672], ["C", "2a", 0.2072, 0.4781, 0.5349], ["C", "2a", 0.2588, 0.2749, 0.9089], ["C", "2a", 0.3373, 0.6584, 0.9416], ["C", "2a", 0.346, 0.4805, 0.3605], ["C", "2a", 0.349, 0.4788, 0.489], ["C", "2a", 0.3577, 0.4567, 0.8765], ["C", "2a", 0.3681, 0.9771, 0.4764], ["C", "2a", 0.3705, 0.9795, 0.6031], ["C", "2a", 0.4934, 0.4773, 0.5696], ["C", "2a", 0.4897, 0.4813, 0.3169], ["C", "2a", 0.4968, 0.4753, 0.7023], ["O", "2a", 0.0873, 0.4568, 0.7103], ["O", "2a", 0.1808, 0.3001, 0.9928], ["O", "2a", 0.1872, 0.7495, 0.9168], ["O", "2a", 0.2729, 0.1104, 0.8517], ["O", "2a", 0.3803, 0.9735, 0.2243], ["N", "2a", 0.3531, 0.4741, 0.7438], ["H", "2a", 0.0406, 0.9842, 0.5068], ["H", "2a", 0.0488, 0.995, 0.7329], ["H", "2a", 0.1984, 0.482, 0.1831], ["H", "2a", 0.2064, 0.8934, 0.8917], ["H", "2a", 0.2581, 0.9757, 0.4129], ["H", "2a", 0.2628, 0.9833, 0.6401], ["H", "2a", 0.3688, 0.6252, 0.0397], ["H", "2a", 0.4244, 0.7666, 0.9177], ["H", "2a", 0.4787, 0.4126, 0.9111], ["H", "2a", 0.4902, 0.487, 0.2193]], "relaxed_in": "r²SCAN+rVV10", "starting_structure": "a measured one from the Crystallography Open Database"}, "values": {"sites": {"K": {"Vzz_1e21_V_per_m2": -2.76, "asymmetry": 0.53, "isotope": "39K", "quadrupole_coupling_size_MHz": 4.02, "highest_NQR_line_MHz": 2.1}, "C1": {"Vzz_1e21_V_per_m2": 3.28, "asymmetry": 0.18}, "C2": {"Vzz_1e21_V_per_m2": 3.72, "asymmetry": 0.04}, "C3": {"Vzz_1e21_V_per_m2": 3.58, "asymmetry": 0.19}, "C4": {"Vzz_1e21_V_per_m2": 3.26, "asymmetry": 0.79}, "C5": {"Vzz_1e21_V_per_m2": 1.92, "asymmetry": 0.69}, "C6": {"Vzz_1e21_V_per_m2": 3.74, "asymmetry": 0.13}, "C7": {"Vzz_1e21_V_per_m2": 3.14, "asymmetry": 0.34}, "C8": {"Vzz_1e21_V_per_m2": 2.8, "asymmetry": 0.15}, "C9": {"Vzz_1e21_V_per_m2": 2.92, "asymmetry": 0.01}, "C10": {"Vzz_1e21_V_per_m2": 3.64, "asymmetry": 0.35}, "C11": {"Vzz_1e21_V_per_m2": 3.64, "asymmetry": 0.03}, "C12": {"Vzz_1e21_V_per_m2": 2.97, "asymmetry": 0.14}, "C13": {"Vzz_1e21_V_per_m2": 1.82, "asymmetry": 0.75}, "C14": {"Vzz_1e21_V_per_m2": 3.63, "asymmetry": 0.16}, "C15": {"Vzz_1e21_V_per_m2": 3.35, "asymmetry": 0.75}, "O1": {"Vzz_1e21_V_per_m2": -15.2, "asymmetry": 0.15, "isotope": "17O", "quadrupole_coupling_size_MHz": 9.4, "highest_NQR_line_MHz": 2.81}, "O2": {"Vzz_1e21_V_per_m2": -13.5, "asymmetry": 0.43, "isotope": "17O", "quadrupole_coupling_size_MHz": 8.35, "highest_NQR_line_MHz": 2.42}, "O3": {"Vzz_1e21_V_per_m2": 15.9, "asymmetry": 0.91, "isotope": "17O", "quadrupole_coupling_size_MHz": 9.84, "highest_NQR_line_MHz": 2.64}, "O4": {"Vzz_1e21_V_per_m2": -11.9, "asymmetry": 0.7, "isotope": "17O", "quadrupole_coupling_size_MHz": 7.34, "highest_NQR_line_MHz": 2.04}, "O5": {"Vzz_1e21_V_per_m2": -15.1, "asymmetry": 0.17, "isotope": "17O", "quadrupole_coupling_size_MHz": 9.33, "highest_NQR_line_MHz": 2.78}, "N": {"Vzz_1e21_V_per_m2": -6.68, "asymmetry": 0.04, "Vzz_axis": "along b", "isotope": "14N", "quadrupole_coupling_size_MHz": 3.3, "highest_NQR_line_MHz": 2.51}, "H1": {"Vzz_1e21_V_per_m2": 2.9, "asymmetry": 0.04, "isotope": "2H", "quadrupole_coupling_size_MHz": 0.2, "highest_NQR_line_MHz": 0.152}, "H2": {"Vzz_1e21_V_per_m2": 2.78, "asymmetry": 0.08, "isotope": "2H", "quadrupole_coupling_size_MHz": 0.192, "highest_NQR_line_MHz": 0.148}, "H3": {"Vzz_1e21_V_per_m2": 2.69, "asymmetry": 0.06, "isotope": "2H", "quadrupole_coupling_size_MHz": 0.186, "highest_NQR_line_MHz": 0.142}, "H4": {"Vzz_1e21_V_per_m2": 2.62, "asymmetry": 0.21, "isotope": "2H", "quadrupole_coupling_size_MHz": 0.181, "highest_NQR_line_MHz": 0.145}, "H5": {"Vzz_1e21_V_per_m2": 2.82, "asymmetry": 0.04, "isotope": "2H", "quadrupole_coupling_size_MHz": 0.195, "highest_NQR_line_MHz": 0.148}, "H6": {"Vzz_1e21_V_per_m2": 2.9, "asymmetry": 0.05, "isotope": "2H", "quadrupole_coupling_size_MHz": 0.2, "highest_NQR_line_MHz": 0.153}, "H7": {"Vzz_1e21_V_per_m2": 2.65, "asymmetry": 0.07, "isotope": "2H", "quadrupole_coupling_size_MHz": 0.183, "highest_NQR_line_MHz": 0.141}, "H8": {"Vzz_1e21_V_per_m2": 2.65, "asymmetry": 0.05, "isotope": "2H", "quadrupole_coupling_size_MHz": 0.183, "highest_NQR_line_MHz": 0.14}, "H9": {"Vzz_1e21_V_per_m2": 2.6, "asymmetry": 0.06, "isotope": "2H", "quadrupole_coupling_size_MHz": 0.18, "highest_NQR_line_MHz": 0.138}, "H10": {"Vzz_1e21_V_per_m2": 2.85, "asymmetry": 0.04, "isotope": "2H", "quadrupole_coupling_size_MHz": 0.197, "highest_NQR_line_MHz": 0.15}}}, "ground_state": {"method": "r²SCAN+rVV10", "program": "dft", "energy_above_hull_meV_per_atom": 175, "magnetic_order": "none"}, "notes_on_the_results": {"notes": ["Among the atoms of N, Vzz lies along 2 different directions.", "By Löwdin's projections, N's p orbital along the axis of Vzz holds 1.52 electrons, and the two across it 1.19 each on average. These counts move charge from anions to cations, so they compare only between sites with like neighbours, and to about 0.03 electron. In our tests such counts followed large changes of a gradient, but not always those of about 10%.", "Where the asymmetry is near 1, Vzz's sign and axis say little."]}, "run_times": {"this_property": ["r²SCAN+rVV10 single point with electric field gradients (64 atoms, 60 k-points): 36 s on 16 vCPUs (AMD EPYC).", "r²SCAN+rVV10 single point (64 atoms, 60 k-points): 47 s on 16 vCPUs (AMD EPYC).", "Together these used 22 vCPU-minutes."]}}